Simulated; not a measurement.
{"formula": "TlCdCl3", "space_group": "Pnma", "property": "band gap under pressure", "method": {"name": "r²SCAN+rVV10, from cells of slightly less and more volume with the shape and atoms relaxed, at 0 K", "program": "dft", "known_error": "In our tests of r²SCAN on nine mostly stiff crystals without moments, the gap's dE/d ln V was on average 1.0 eV from the measured one and its dE/dP 7 meV per GPa, though a soft crystal's error per GPa can be many times that."}, "notes": ["The slopes leave out spin–orbit coupling, which can change them.", "The remaining notes are on the crystal's structure and ground state.", "Without spin–orbit coupling, the gap in r²SCAN+rVV10 of a halide of Tl or Pb is typically about 10% too narrow.", "With spin–orbit coupling a gap in r²SCAN+rVV10 is usually too narrow, so it needn't be nearer the real one than the gap without."], "values": {"gap_slope_with_pressure_meV_per_GPa": -41.6, "gap_slope_with_log_volume_eV": 1.23, "least_direct_gap_slope_with_log_volume_eV": 2.41, "hydrostatic_bulk_modulus_GPa": 29.6}, "structure": {"cell": {"a": 8.857, "b": 3.942, "c": 14.735}, "sites": [["Tl", "4c", 0.0702, 0.25, 0.176], ["Cd", "4c", 0.3323, 0.25, 0.9431], ["Cl", "4c", 0.2096, 0.25, 0.7876], ["Cl", "4c", 0.3341, 0.25, 0.5048], ["Cl", "4c", 0.4751, 0.25, 0.103]], "relaxed_in": "r²SCAN+rVV10", "starting_structure": "a calculated one from the Materials Project"}, "ground_state": {"method": "r²SCAN+rVV10", "program": "dft", "energy_above_hull_meV_per_atom": 0, "band_gap_eV": 3.49, "band_gap_with_spin_orbit_eV": 3.21, "magnetic_order": "none"}, "notes_on_the_results": {"notes": ["With 2% less and more volume (steps of 0.02 in ln V), and the shape and atoms relaxed, the pressure changes by +0.63 and −0.55 GPa, which is a bulk modulus of 29.6 GPa. Each 1% of volume changes a by 0.49%, b by 0.22% and c by 0.29%.", "The r²SCAN+rVV10 gap changes by −26 meV when squeezed and by +23 meV when stretched, so dE/d ln V is 1.23 eV and dE/dP is −41.6 meV per GPa.", "The least direct gap changes by −48 meV when squeezed and by +48 meV when stretched, so its dE/d ln V is 2.41 eV and its dE/dP is −81.2 meV per GPa."]}, "run_times": {"this_property": ["r²SCAN+rVV10 relaxation in a fixed cell, 6 runs (20 atoms, 84 k-points): from 12 s (1 step) to 31 s (4 steps) on 16 vCPUs, summing to 2.0 min.", "r²SCAN+rVV10 single point with band energies, 3 runs (20 atoms, 20 k-points): from 13 s (bands at 47 k-points) to 16 s (bands at 49 k-points) on 16 vCPUs (AMD EPYC), summing to 43 s.", "Together these used 44 vCPU-minutes."]}}